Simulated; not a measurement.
{"formula": "DyNi4Au", "space_group": "F-43m", "property": "magnetic ordering temperature, exchange couplings and magnons", "method": {"name": "r²SCAN linear response, with a classical Monte Carlo", "program": "Our DFT code and UppASD 6.0.2"}, "notes": ["The spins are turned slightly, with all the electrons free to relax, and the energy is mapped on E = −Σ J e·e over pairs of unit vectors, so a positive J favours parallel spins.", "The Curie–Weiss temperature is much rougher than an ordering temperature, and can have the wrong sign where couplings compete.", "A coupling's neighbours are the number of such pairs that an atom of its first site has, on average.", "The values leave out spin–orbit coupling.", "The remaining notes are on the crystal's structure and ground state.", "Dy is calculated as trivalent, with its 4f electrons held in the core, so their moment and levels are left out. Its PAW file is pslibrary's, regenerated with an added f projector that was set by agreement with VASP.", "The ground state's values with spin–orbit coupling are our DFT code's without it, plus the changes that VASP finds in r²SCAN, since our DFT code can't add it with our PAW files that hold 4f electrons in the core."], "caution": "Some of these results are doubtful; see the notes after them.", "structure": {"cell": {"a": 6.908}, "sites": [["Dy", "4a", 0, 0, 0], ["Ni", "16e", 0.6241, 0.6241, 0.6241], ["Au", "4c", 0.25, 0.25, 0.25]], "relaxed_in": "r²SCAN", "starting_structure": "a calculated one from the Materials Project"}, "values": {"curie_temperature_without_4f_moments_K": 134, "mean_field_temperature_without_4f_moments_K": 225, "curie_weiss_temperature_without_4f_moments_K": 225, "model_keeps_the_order": true, "magnon_bandwidth_meV": 525, "mean_spins_with_what_they_induce_μB": {"Ni": 0.34}, "chief_couplings": [{"pair": "Ni–Ni", "distance_Å": 2.42, "neighbours": 3, "J_meV": 10.6}, {"pair": "Ni–Ni", "distance_Å": 2.46, "neighbours": 3, "J_meV": 7.6}, {"pair": "Ni–Ni", "distance_Å": 4.23, "neighbours": 12, "J_meV": 1.1}, {"pair": "Ni–Ni", "distance_Å": 4.88, "neighbours": 6, "J_meV": -1.5}, {"pair": "Ni–Ni", "distance_Å": 4.88, "neighbours": 6, "J_meV": 0.1}, {"pair": "Ni–Ni", "distance_Å": 6.45, "neighbours": 12, "J_meV": 0.25}, {"pair": "Ni–Ni", "distance_Å": 7.33, "neighbours": 18, "J_meV": {"from": -1.1, "to": 0.4}}]}, "ground_state": {"method": "r²SCAN", "program": "our DFT code", "energy_above_hull_meV_per_atom": 22, "magnetic_order_without_4f_moments": "ferromagnetic"}, "notes_on_the_results": {"notes": ["In this calculation it is a metal. The moment on Dy (0.11 μB) counts as induced, and not as a spin. Induced moments are by Hirshfeld's partitioning. The 4f spins of Dy are left out, since those electrons are held in the core. So these results are for the other spins alone. In the real crystal the 4f spins couple to those, which can change the order, its temperature and its magnons, most where the other spins' own couplings are weak.", "All of one atom's couplings add up to: Ni +58.3 meV. The model fades them out between 12 and 24 Å, and each sum is of the faded ones, though the chief couplings are given whole.", "In the model this order is stable against every small turn, so no spiral, canting or other order lies lower.", "Moments this small change their size as they turn, which the model leaves out, so the temperatures may be wrong by a factor of two or more. Couplings that oppose this order cancel 31% of those that favour it. The Monte Carlo's figure is sensitive to errors in that share.", "The magnons are from linear spin-wave theory without anisotropy, and the stiffness D of ħω = Dq² is 72 meV Å². That is an exchange stiffness A of 0.48 pJ/m. But the long waves depend too much on distant couplings for that to be given as a value. The higher magnons would be broadened by the electrons' spin flips. The model holds these small moments at a fixed size, so its magnons may be far off.", "The response is on a k-mesh of 1,000 points, with a smearing of 0.1 eV.", "A metal's distant couplings converge slowly. In our test on 142 metals of up to 16 atoms, by the force theorem, a k-mesh 1.5 times as fine, with the couplings faded out by 36 Å, changed the mean-field temperature by a median 1%. It changed those stiffnesses and magnon speeds that we would give as values by a median 3%, and one in ten by over 14%, and it reversed the order's stability against small turns in 9 of the metals.", "The remaining notes are on the crystal's structure and ground state.", "DFT often gives a metal weak moments, outside its 4f shells, that the real one lacks, so this one's may not be real."]}, "run_times": {"this_property": ["Our DFT code, r²SCAN single point (6 atoms, 6×6×6 k-mesh, spin-polarised, light settings): 8 s on 4 vCPUs (AMD EPYC).", "Our DFT code, r²SCAN single point with exchange couplings (6 atoms, 10×10×10 k-mesh, spin-polarised): 6.2 min on 4 vCPUs (AMD EPYC).", "UppASD, classical Heisenberg Monte Carlo temperature scan with the model's ground state and spin waves (4 spins and 5,480 couplings per cell, supercells of some thousands of spins): 8.8 min on 4 vCPUs (AMD EPYC).", "Together these used 61 vCPU-minutes."]}}